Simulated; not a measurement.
{"formula": "SrCa5Bi6", "space_group": "P2/m", "property": "electric field gradients and quadrupole couplings", "method": {"name": "r²SCAN+rVV10", "program": "dft", "known_error": "In our tests on 74 crystals, 83 quadrupole couplings of various elements lay typically 10% from the measured ones, and within 25% four times in five, though small ones can be far off."}, "notes": ["The gradients are for atoms at rest. Vzz is the tensor's principal value of largest size. A coupling is the size of eQVzz/h, for the isotope's tabulated quadrupole moment Q (Stone, IAEA, INDC(NDS)-0833, 2021, and for Bi arXiv:2503.19488). A site's number counts its element's sites in the structure's order. The gradients are calculated with harder PAW data than usual, which can change the gradients at elements other than Bi by about a tenth.", "Spin–orbit coupling is left out, which can move the gradients at and beside Bi. In our tests it moved some heavy elements' by next to nothing, and Bi's in Bi₂Se₃ by over half."], "caution": "Some of these results are doubtful; see the notes after them.", "structure": {"cell": {"a": 5.592, "b": 8.029, "c": 8.429, "beta": 99.49}, "sites": [["Sr", "1a", 0, 0, 0], ["Ca", "1b", 0, 0.5, 0], ["Ca", "2m", 0.3565, 0, 0.673], ["Ca", "2n", 0.3558, 0.5, 0.6746], ["Bi", "2j", 0.5, 0.2569, 0], ["Bi", "4o", 0.1455, 0.2517, 0.3549]], "relaxed_in": "r²SCAN+rVV10", "starting_structure": "a calculated one from the Alexandria database"}, "values": {"sites": {"Sr": {"Vzz_1e21_V_per_m2": 2.5, "asymmetry": 0.86, "isotope": "87Sr", "quadrupole_coupling_size_MHz": 18.4, "highest_NQR_line_MHz": 2.88}, "Ca1": {"Vzz_1e21_V_per_m2": -1.36, "asymmetry": 0.95, "isotope": "43Ca", "quadrupole_coupling_size_MHz": 1.34, "highest_NQR_line_MHz": 0.259}, "Ca2": {"Vzz_1e21_V_per_m2": 0.95, "asymmetry": 0.51, "isotope": "43Ca", "quadrupole_coupling_size_MHz": 0.942, "highest_NQR_line_MHz": 0.196}, "Ca3": {"Vzz_1e21_V_per_m2": 0.89, "asymmetry": 0.7, "isotope": "43Ca", "quadrupole_coupling_size_MHz": 0.882, "highest_NQR_line_MHz": 0.179}, "Bi1": {"Vzz_1e21_V_per_m2": -28.3, "asymmetry": 0.28, "Vzz_axis": "at 55° to its shortest bond (to Ca)", "isotope": "209Bi", "quadrupole_coupling_size_MHz": 289, "highest_NQR_line_MHz": 47.8}, "Bi2": {"Vzz_1e21_V_per_m2": 70.9, "asymmetry": 0.44, "Vzz_axis": "towards a neighbouring Bi", "isotope": "209Bi", "quadrupole_coupling_size_MHz": 724, "highest_NQR_line_MHz": 119}}}, "ground_state": {"method": "r²SCAN+rVV10", "program": "dft", "energy_above_hull_meV_per_atom": 81, "magnetic_order": "none"}, "notes_on_the_results": {"notes": ["At Bi1, a coarser mesh of k-points changes the gradient by 15%.", "By Löwdin's projections, Bi1's p orbital along the axis of Vzz holds 1.39 electrons, and the two across it 1.27 each on average; Bi2's p orbital along the axis of Vzz holds 1.01 electrons, and the two across it 1.37 each on average. These counts move charge from anions to cations, so they compare only between sites with like neighbours, and to about 0.03 electron. In our tests such counts followed large changes of a gradient, but not always those of about 10%.", "At Sr, Ca1, Ca2 and Ca3, a coarser mesh of k-points may change the gradient by up to a quarter, or by 0.04 × 10²¹ V/m² where it is small.", "Where the asymmetry is near 1, Vzz's sign and axis say little."]}, "run_times": {"this_property": ["r²SCAN+rVV10 single point with electric field gradients, 2 runs (12 atoms, 800 eV cutoff): 46 s (240 k-points) and 96 s (546 k-points) on 16 vCPUs (AMD EPYC).", "r²SCAN+rVV10 single point (12 atoms, 270 k-points): 22 s on 16 vCPUs (AMD EPYC).", "Together these used 44 vCPU-minutes."]}}